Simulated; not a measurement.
{"series": "The ions of BFₙ(OH), in the gas", "what_changes": "the number of F ligands, n", "about": "These values are gathered from the members' own records, and the series may have further members that aren't given here. A pair of members is compared in the methods that have both. The methods disagree on it if two put it in opposite orders, each by more than any stated margin, and it's otherwise too close to tell if one is within that margin. Signs are counted likewise. A percentage is null where the mean size is within the margin. Agreement between methods doesn't show that they're right.", "quantities": [{"quantity": "the vertical ionisation energy, in eV", "methods_and_checks": ["Single points in PySCF, in a triple-zeta basis with diffuse functions (quadruple zeta for CCSD(T)), on ωB97X-D3(BJ) structures, with a shared spin–orbit shift and, unless the value is vertical, zero-point energy. A member may never have been made. The check that follows covers only the members that are marked as within it. On 58 measured vertical ionisation energies of main-group molecules (all closed-shell, and mostly halides, hydrides and organics), ωB97M-V is off by a mean of 0.14 eV (1.3%), which passes the limit of 3% that was set beforehand, as do its trends."], "members": [{"member": "B(OH)", "ωB97M-V": 9.98, "PBE0-D3(BJ)": 9.73, "r²SCAN-D4": 9.57, "B2GP-PLYP-D3(BJ)": 9.77, "CCSD(T)": 9.98}, {"member": "BF(OH)", "ωB97M-V": 9.2, "PBE0-D3(BJ)": 9.47, "r²SCAN-D4": 9.45, "B2GP-PLYP-D3(BJ)": 9.35, "CCSD(T)": 9.33}, {"member": "BF2(OH)", "ωB97M-V": 13.85, "PBE0-D3(BJ)": 13.72, "r²SCAN-D4": 13.52, "B2GP-PLYP-D3(BJ)": 13.96, "CCSD(T)": 14.03}], "agreement": {"margin": 0.05, "all methods": {"on_each_member's_sign": {"agree": 3, "disagree": 0}, "on_each_pair's_order": {"agree": 3, "disagree": 0}}, "PBE0-D3(BJ) against ωB97M-V": {"on_each_member's_sign": {"agree": 3, "disagree": 0}, "on_each_pair's_order": {"agree": 3, "disagree": 0}, "mean_difference": -0.0367, "mean_absolute_difference_as_percent_of_the_mean_size": 2.0, "mean_absolute_difference_in_changes_between_members_as_percent_of_their_mean_size": 11.2}, "r²SCAN-D4 against ωB97M-V": {"on_each_member's_sign": {"agree": 3, "disagree": 0}, "on_each_pair's_order": {"agree": 3, "disagree": 0}, "mean_difference": -0.163, "mean_absolute_difference_as_percent_of_the_mean_size": 3.0, "mean_absolute_difference_in_changes_between_members_as_percent_of_their_mean_size": 14.2}, "B2GP-PLYP-D3(BJ) against ωB97M-V": {"on_each_member's_sign": {"agree": 3, "disagree": 0}, "on_each_pair's_order": {"agree": 3, "disagree": 0}, "mean_difference": 0.0167, "mean_absolute_difference_as_percent_of_the_mean_size": 1.4, "mean_absolute_difference_in_changes_between_members_as_percent_of_their_mean_size": 7.7}, "CCSD(T) against ωB97M-V": {"on_each_member's_sign": {"agree": 3, "disagree": 0}, "on_each_pair's_order": {"agree": 3, "disagree": 0}, "mean_difference": 0.103, "mean_absolute_difference_as_percent_of_the_mean_size": 0.9, "mean_absolute_difference_in_changes_between_members_as_percent_of_their_mean_size": 3.9}}}, {"quantity": "the adiabatic ionisation energy, in eV", "methods_and_checks": ["Single points in PySCF, in a triple-zeta basis with diffuse functions (quadruple zeta for CCSD(T)), on ωB97X-D3(BJ) structures, with a shared spin–orbit shift and, unless the value is vertical, zero-point energy. A member may never have been made. Each ion has the lowest form that any start reached. Other isomers weren't searched for, and may lie lower. The check that follows covers only the members that are marked as within it. On 34 measured adiabatic ionisation energies of main-group molecules (mostly small hydrides, halides and alkyls, and none of Ga, In, Sn or Zn), ωB97M-V is off by a mean of 0.16 eV (1.6%), which passes the limit of 3% that was set beforehand, as do its trends."], "members": [{"member": "B(OH)", "ωB97M-V": 9.73, "PBE0-D3(BJ)": 9.49, "r²SCAN-D4": 9.35, "B2GP-PLYP-D3(BJ)": 9.53, "CCSD(T)": 9.76}, {"member": "BF(OH)", "ωB97M-V": 7.48, "PBE0-D3(BJ)": 7.72, "r²SCAN-D4": 7.77, "B2GP-PLYP-D3(BJ)": 7.6, "CCSD(T)": 7.63}, {"member": "BF2(OH)", "ωB97M-V": 12.87, "PBE0-D3(BJ)": 12.78, "r²SCAN-D4": 12.66, "B2GP-PLYP-D3(BJ)": 12.92, "CCSD(T)": 12.98}], "agreement": {"margin": 0.05, "all methods": {"on_each_member's_sign": {"agree": 3, "disagree": 0}, "on_each_pair's_order": {"agree": 3, "disagree": 0}}, "PBE0-D3(BJ) against ωB97M-V": {"on_each_member's_sign": {"agree": 3, "disagree": 0}, "on_each_pair's_order": {"agree": 3, "disagree": 0}, "mean_difference": -0.03, "mean_absolute_difference_as_percent_of_the_mean_size": 1.9, "mean_absolute_difference_in_changes_between_members_as_percent_of_their_mean_size": 8.9}, "r²SCAN-D4 against ωB97M-V": {"on_each_member's_sign": {"agree": 3, "disagree": 0}, "on_each_pair's_order": {"agree": 3, "disagree": 0}, "mean_difference": -0.1, "mean_absolute_difference_as_percent_of_the_mean_size": 2.9, "mean_absolute_difference_in_changes_between_members_as_percent_of_their_mean_size": 12.4}, "B2GP-PLYP-D3(BJ) against ωB97M-V": {"on_each_member's_sign": {"agree": 3, "disagree": 0}, "on_each_pair's_order": {"agree": 3, "disagree": 0}, "mean_difference": -0.01, "mean_absolute_difference_as_percent_of_the_mean_size": 1.2, "mean_absolute_difference_in_changes_between_members_as_percent_of_their_mean_size": 5.9}, "CCSD(T) against ωB97M-V": {"on_each_member's_sign": {"agree": 3, "disagree": 0}, "on_each_pair's_order": {"agree": 3, "disagree": 0}, "mean_difference": 0.0967, "mean_absolute_difference_as_percent_of_the_mean_size": 1.0, "mean_absolute_difference_in_changes_between_members_as_percent_of_their_mean_size": 2.2}}}, {"quantity": "the peak of the total cross section for ionisation by electrons, in Å²", "methods_and_checks": ["The binary-encounter-Bethe (BEB) model, on PySCF's Hartree–Fock orbitals with its threshold moved to DFT's ionisation energy, or on G₀W₀'s levels from ωB97X-D3(BJ). Both have core potentials beyond Ne. On 13 measured peak cross sections of main-group molecules (etchants, CO2 and halides of Si, Ga, Ge and Sn), BEB on Hartree–Fock's levels is off by a mean of 1.54 Å² (20.6%), and it misses the limits that were set beforehand (20% in values, 50% in their differences, and 85% of those with the right sign). On those 13, BEB on G₀W₀'s levels is off by 22.7%, and misses the limits too. On 7 more (alcohols, oxides of nitrogen and C2H2), which are too few to judge, the two are off by 12.5% and 20.6%, or 16.1% and 19.5% with a rough value for SiMe4."], "members": [{"member": "B(OH)", "BEB on Hartree–Fock's levels": 3.63, "BEB on G₀W₀'s levels": 3.85}, {"member": "BF(OH)", "BEB on Hartree–Fock's levels": 4.25, "BEB on G₀W₀'s levels": 4.74}, {"member": "BF2(OH)", "BEB on Hartree–Fock's levels": 4.86, "BEB on G₀W₀'s levels": 5.54}], "agreement": {"BEB on G₀W₀'s levels against BEB on Hartree–Fock's levels": {"on_each_member's_sign": {"agree": 3, "disagree": 0}, "on_each_pair's_order": {"agree": 3, "disagree": 0}, "mean_difference": 0.463, "mean_absolute_difference_as_percent_of_the_mean_size": 10.9, "mean_absolute_difference_in_changes_between_members_as_percent_of_their_mean_size": 37.4}}}, {"quantity": "the mean static electronic polarisability, in Å³", "methods_and_checks": ["ωB97M-V without its VV10 term, in PySCF, with all electrons in x2c-TZVPPall and diffuse functions. The polarisability is the electronic part alone, from the dipole in small static fields. The check that follows covers only the members that are marked as within it. On 16 measured polarisabilities (of hydrides, halides, three metallocenes and OsO4), ωB97M-V is off by a mean of 0.31 Å³ (3.6%), which passes the limit of 6% that was set beforehand, as do its trends."], "members": [{"member": "B(OH)", "ωB97M-V": 3.86}, {"member": "BF(OH)", "ωB97M-V": 3.6}, {"member": "BF2(OH)", "ωB97M-V": 2.99}]}]}